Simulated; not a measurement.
{"formula": "NbB", "space_group": "Cmcm", "property": "relaxed structure and ground state", "method": {"name": "PBE0", "program": "dft", "in_general": "The crystal is relaxed with density functional theory in a plane-wave PAW code, using PBE0, a hybrid functional with a quarter of exact exchange, with spin. DFT starts from a learned potential's guess (PET-MAD or PET-OMat) where that lies near the starting structure, and from the starting structure too where the guess goes far. A few collinear magnetic orders are tried wherever a moment survives, and the relaxation keeps the starting symmetry unless such an order lowers it. All this is at 0 K, for perfectly ordered crystals, without zero-point energy, spin–orbit coupling, a Hubbard U or long-range dispersion forces. Here r²SCAN relaxes each crystal first and searches its magnetic orders. PBE0 then relaxes it again on a coarser k-mesh, and its energy is corrected to the usual mesh by the change that r²SCAN shows between the two. In HSE06, where we tested it, that leaves an error of about 2 meV per atom in an insulator, and up to 20 in a metal. Where both functionals give a crystal no moments and a gap of over 0.15 eV, and r²SCAN shows that the coarser mesh displaces its structure, that is corrected in the same way."}, "notes": ["PBE0 began from r²SCAN's result, and ran on a coarser k-mesh. Its energy is corrected to the usual mesh by the change that r²SCAN shows between the two, which in a metal leaves it uncertain by 5 to 20 meV per atom."], "structure": {"cell": {"a": 3.278, "b": 8.706, "c": 3.157}, "sites": [["Nb", "4c", 0, 0.1452, 0.25], ["B", "4c", 0, 0.441, 0.25]], "relaxed_in": "PBE0", "starting_structure": "a measured one from the Crystallography Open Database", "before_relaxation": {"space_group": "Cmcm", "cell": {"a": 3.298, "b": 8.724, "c": 3.166}, "sites": [["Nb", "4c", 0, 0.146, 0.25], ["B", "4c", 0, 0.444, 0.25]]}}, "values": {"volume_Å3_per_atom": 11.26, "density_g_per_cm3": 7.65, "formation_energy_eV_per_atom": -0.957, "band_gap_eV": 0.0, "magnetic_order": "none"}, "measured": ["Measured at an unlisted temperature: a = 3.298 Å, b = 8.724 Å and c = 3.166 Å (Acta Chemica Scandinavica, 1950; COD 1511254). The relaxed volume is 1.1% smaller. In the measured cell, the relaxed fractional coordinates put every atom within 0.03 Å of its measured place."], "notes_on_the_results": {"notes": ["Relaxed NbB: space group Cmcm, 4 atoms in the primitive cell, 11.26 Å³ per atom, 7.65 g/cm³", "Neighbours: Nb has 7 B (4 at 2.40, 2 at 2.42 and 1 at 2.57 Å) and 10 Nb at 2.92 to 3.28 Å. B has 2 B at 1.88 Å (114° apart) and 7 Nb (4 at 2.40, 2 at 2.42 and 1 at 2.57 Å).", "Formation energy: −0.957 eV per atom, from bcc Nb (space group Im-3m) and α-rhombohedral B (space group R-3m).", "Magnetism: no moments. No lower state with moments came from a search in r²SCAN, or from a start with high spins in PBE0.", "r²SCAN had relaxed the crystal to 11.42 Å³ per atom.", "Band gap (PBE0): none, so it is a metal."]}, "run_times": {"this_calculation": ["r²SCAN single point, 6 runs (4 atoms): from 2 s (600 k-points) to 12 s (672 k-points, spin-polarised, light settings) on 4 vCPUs, summing to 40 s.", "r²SCAN relaxation (4 atoms, 864 k-points, 6 steps): 23 s on 4 vCPUs (Intel Xeon).", "r²SCAN relaxation (4 atoms, 4,400 k-points, 7 steps): 23 s on 16 vCPUs (Intel Xeon).", "PBE0 single point, 3 runs (4 atoms, 600 k-points): from 26 s to 2.2 min (spin-polarised) on 16 vCPUs, summing to 3.6 min.", "PBE0 relaxation (4 atoms, 600 k-points, 6 steps): 2.7 min on 16 vCPUs (Intel Xeon).", "Together these used 1.8 vCPU-hours."]}}